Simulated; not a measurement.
{"formula": "NiPdZnGa", "space_group": "P4mm", "property": "optical response and colour of a metal", "method": {"name": "r²SCAN", "program": "dft", "known_error": "In our tests on 21 metals, its reflectance near 633 nm missed the measured one by 4 percentage points in the median, but by 19 to 28 in copper, TiN and AuAl₂, and in an earlier test by 38 in VN."}, "notes": ["The spectrum is that of independent particles, without local fields or spin–orbit coupling. The free electrons' damping isn't calculated, but taken as 0.1 eV. The transitions between bands are smeared by 0.1 eV, and their lifetimes, which would smooth peaks and dips, are left out.", "A reflectance is a flat surface's at normal incidence, and the colour is that of its mirror reflection in daylight. They and ε are means over polarisations. The film is free-standing and has that mean ε, and the sunlight is AM1.5G. The sphere is far smaller than the wavelength, and a value for a range is a mean over photon energy.", "The lowest plasmon is taken as the first energy at which ε₁ rises through zero with an ε₂ under 2, or under 5 if that zero is sharp. The strongest peak of energy loss can lie far higher. Over 8 eV ε₁ often grazes zero, so the plasmon can be many eV wide, and another zero could have counted. Its energy hasn't been tested against measurement."], "values": {"unscreened_plasma_energy_of_free_electrons_eV": 6.75, "polarisation_of_plasmon_and_onset": "none, as they are those of the mean ε", "lowest_plasmon_eV": 13.47, "interband_onset_eV": null, "reflectance_percent": {"450 nm": 39, "550 nm": 47, "633 nm": 55, "650 nm": 56}, "permittivity_at_633_nm": {"ε1": -4.9, "ε2": 9.6}, "interband_ε2": {"0.5 eV": 41, "0.75 eV": 20, "1 eV": 14, "1.25 eV": 7.5, "1.5 eV": 7.4, "2 eV": 8.9, "3 eV": 8.5, "5 eV": 9.4}, "plasmonic_quality_−ε1/ε2_at_633_nm": 0.51, "colour_CIELAB": {"L*": 74, "a*": 4, "b*": 10, "C*": 10}, "sunlight_absorbed_by_an_opaque_piece_percent": 35, "daylight_through_a_10_nm_film_percent": 44, "width_of_hyperbolic_range_eV": 0.0, "absorption_of_a_small_sphere_in_water_um2_per_um3": {"400 to 700 nm": 26, "700 to 1350 nm": 6.2}, "mean_interband_ε2_from_800_to_2500_nm": 16}, "structure": {"cell": {"a": 2.938, "c": 6.012}, "sites": [["Ni", "1a", 0, 0, 0], ["Pd", "1a", 0, 0, 0.4879], ["Zn", "1b", 0.5, 0.5, 0.7627], ["Ga", "1b", 0.5, 0.5, 0.2201]], "relaxed_in": "r²SCAN", "starting_structure": "a calculated one from the Alexandria database"}, "ground_state": {"method": "r²SCAN", "program": "dft", "energy_above_hull_meV_per_atom": 56, "magnetic_order": "none"}, "notes_on_the_results": {"notes": ["The free electrons' plasma energy is 6.75 eV (6.7 across c and 6.8 along c). The mean ε₁ first rises through zero at 2.53 eV, but with an ε₂ of 8.7 that is too damped to count as a plasmon. The lowest zero that is sharp, or has little loss, is the plasmon at 13.47 eV.", "Up to 8 eV, the mean ε₂ of the transitions between bands has local peaks of 9.1 at 3.3 eV and 9.4 at 5.0 eV. It is already over 1 at 0.3 eV, the lowest energy that is looked at, so no onset is given. A clear window, in which it stays under 1 just above the plasmon, is looked for only where the plasmon lies under 5 eV.", "At 633 nm, depending on the polarisation, it reflects 55% across c and 53% along c, a contrast of 2 points.", "The absorption of a small sphere of it in water has no strong, clear peak between 0.5 and 5 eV. The sphere's plasmon needs ε₁ near −3.5 and a small ε₂.", "From 3.39 eV to 4.10 eV, ε₁ is negative for one polarisation and positive for another, and that is the widest of several such stretches. But to count as hyperbolic it has to be larger in size than ε₂ in both, and no such range is 0.05 eV wide. Within that stretch it comes nearest at 3.84 eV, where ε is 2.1 + 8.1i across c and −1.0 + 8.1i along c."]}, "run_times": {"this_property": ["r²SCAN single point with independent-particle optics (4 atoms, 1,152 k-points, 60 bands, k·p interpolation between the k-points): 47 s on 4 vCPUs (AMD EPYC)."]}}